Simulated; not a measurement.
{"formula": "YZnAsS", "space_group": "R-3m", "property": "band gap", "method": {"name": "HSE06, without phonons or spin–orbit coupling, but for the values that name the coupling", "program": "dft"}, "notes": ["Coordinates of k are in the reciprocal axes of the conventional cell."], "values": {"band_gap_eV": 0.95, "gap_type": "indirect", "valence_top_at": "Γ", "conduction_bottom_at": "zone-boundary point k = (0, 0, 1.5)", "least_direct_gap_eV": 0.98, "least_direct_gap_at": "Γ", "band_gap_with_spin_orbit_eV": 0.91}, "structure": {"cell": {"a": 4.253, "c": 33.678}, "sites": [["Y", "6c", 0, 0, 0.1078], ["Zn", "6c", 0, 0, 0.3061], ["As", "6c", 0, 0, 0.3825], ["S", "6c", 0, 0, 0.1978]], "relaxed_in": "r²SCAN", "starting_structure": "a calculated one from the Alexandria database"}, "ground_state": {"method": "r²SCAN", "program": "dft", "energy_above_hull_meV_per_atom": 72, "band_gap_eV": 0.54, "magnetic_order": "none"}, "notes_on_the_results": {"notes": ["At their nearest, the two edges' k-points lie 0.28 Å⁻¹ apart.", "The gap with spin–orbit coupling is HSE06's, less the 0.04 eV that the coupling takes from the gap in r²SCAN on this structure."], "on_the_method": {"known_error": "In our tests on 27 semiconductors to which it gave under 1 eV, HSE06 missed the measured gap by 0.2 eV on average."}}, "run_times": {"this_property": ["HSE06 single point with band energies (8 atoms, 100 k-points, bands at 1 k-point): 25 s on 16 vCPUs (AMD EPYC).", "r²SCAN+SOC single point with band energies (8 atoms, 100 k-points, with a search for the band edges over many further k-points): 9 s on 16 vCPUs (AMD EPYC).", "Together these used 9.1 vCPU-minutes.", "Of these, the runs added for a study of the band edges with spin–orbit coupling (methods run: r²SCAN+SOC) used 2.4 vCPU-minutes.", "A calculation may also rest on runs that weren't added for it."]}}